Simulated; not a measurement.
{"formula": "Li2ZrGeS4", "space_group": "P2/m", "property": "refractive index and optical absorption", "method": {"name": "r²SCAN by independent particles, moved to HSE06's gap, without excitons, local fields, phonons or spin–orbit coupling", "program": "dft", "known_error": "In our tests on 54 crystals with direct gaps over 1.2 eV, it missed the refractive index measured below the gap by 3% on average, while Abbe numbers were about a quarter too high, and absorption near the edge was often only half the measured."}, "notes": ["Coordinates of k are in the reciprocal axes of the conventional cell."], "caution": "Some of these results are doubtful; see the notes after them.", "structure": {"cell": {"a": 6.373, "b": 3.736, "c": 6.581, "beta": 109.19}, "sites": [["Li", "1a", 0, 0, 0], ["Li", "1f", 0, 0.5, 0.5], ["Zr", "1e", 0.5, 0.5, 0], ["Ge", "1g", 0.5, 0, 0.5], ["S", "2m", 0.2606, 0, 0.7589], ["S", "2n", 0.2591, 0.5, 0.2415]], "relaxed_in": "r²SCAN", "starting_structure": "a calculated one from the Alexandria database"}, "values": {"refractive_index_at_long_wavelengths": 3.05, "electronic_permittivity": 9.33, "refractive_index_at_589_nm": 3.91, "refractive_index_at_589_nm_by_polarisation": {"perpendicular to the bc plane": 2.84, "along b": 3.87, "along c": 4.79}, "birefringence_at_long_wavelengths": 0.717, "birefringence_at_589_nm": 1.95, "abbe_number": null, "onset_of_direct_absorption_at_1_per_μm_eV": 1.68, "onset_above_band_gap_eV": 1.2, "onset_of_direct_absorption_at_10_per_μm_eV": 2.16, "direct_absorption_at_589_nm_per_μm": 8.5, "efficiency_of_an_ideal_solar_cell_0.5_μm_thick_by_direct_absorption_percent": 5.9}, "ground_state": {"method": "r²SCAN", "program": "dft", "energy_above_hull_meV_per_atom": 60, "magnetic_order": "none"}, "notes_on_the_results": {"notes": ["Every transition is moved up by 0.40 eV, which makes the least direct gap 0.70 eV, as in HSE06. The band gap in HSE06 is 0.48 eV, and without phonons nothing is absorbed between the two.", "The transition across r²SCAN's least direct gap, at the zone-boundary point k = (0.5, 0, −0.5), is weak: its Kane energy 2|p|²/m is 0.02 eV, as a mean over polarisations. The first transition at that point whose mean Kane energy is 1 eV or more lies 1.55 eV higher.", "Direct absorption that is under 1 per μm, but can still matter in a thick piece, begins at the least direct gap of 0.70 eV.", "Some polarisation reaches 1 per μm at 1.64 eV, and at 2.16 eV all of them do, a spread of 0.52 eV. The first polarisation lies along b and the last nearly perpendicular to the bc plane, 90° apart.", "Up to 8 eV, the mean ε₂, smoothed by 0.1 eV, has peaks of 14 at 2.5 eV and 13 at 6.2 eV.", "Light of 589 nm lies above the direct gap, so the index there is the real part of a complex one, which we haven't tested and which can change fast with the wavelength. The mean index doesn't rise from 656 nm to 486, where it is 3.76 and 3.43, so it has no Abbe number.", "Sunlight (AM1.5G) offers 66.8 mA/cm² above the band gap of 0.48 eV, of which a film 500 nm thick on a mirror, with no reflection at its front, absorbs 31.0 by direct transitions. With only the radiative loss of a perfect absorber with that gap, a film's efficiency would be 5.9%. That is as uncertain as the absorption near the edge.", "The shift exceeds the gap that it corrects, so the strength of the absorption near the edge is uncertain.", "The onsets share the error of HSE06's gap. In our tests on 27 semiconductors to which it gave under 1 eV, HSE06 missed the measured gap by 0.2 eV on average.", "The remaining notes are on the crystal's structure and ground state.", "In r²SCAN, a gap as narrow as this crystal's is often half the real one, or less."]}, "run_times": {"this_property": ["HSE06 single point with band energies, 2 runs (8 atoms, 96 k-points, bands at 5 k-points): 19 to 42 s each on 16 vCPUs (Intel Xeon).", "r²SCAN single point with independent-particle optics (8 atoms, 240 k-points, 120-point k-mesh for the optics, 63 bands, k·p interpolation between the k-points): 49 s on 4 vCPUs (Intel Xeon).", "r²SCAN single point with independent-particle optics (8 atoms, 240 k-points, 1 k-point for the optics, 16 empty bands): 23 s on 4 vCPUs (Intel Xeon).", "Together these used 21 vCPU-minutes."]}}